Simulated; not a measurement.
{"series": "Ions by the loss of Cp from PtCpX, in the gas", "what_changes": "the ligand X", "about": "These values are gathered from the members' own records, and the series may have further members that aren't given here. A pair of members is compared in the methods that have both. The methods disagree on it if two put it in opposite orders, each by more than any stated margin, and it's otherwise too close to tell if one is within that margin. Signs are counted likewise. A percentage is null where the mean size is within the margin. Agreement between methods doesn't show that they're right.", "quantities": [{"quantity": "the threshold at 0 K of dissociative attachment, with the electron on what is lost, in eV", "methods_and_checks": ["A threshold is the least energy that an electron has to bring for the parts at rest, with no barrier or resonance calculated, and a negative one means that the step gives out energy. Single points in PySCF, in a triple-zeta basis with diffuse functions (quadruple zeta for CCSD(T)), on ωB97X-D3(BJ) structures, with a shared spin–orbit shift and, unless the value is vertical, zero-point energy. A member may never have been made. Each ion has the lowest form that any start reached. Other isomers weren't searched for, and may lie lower. Thresholds of attachment aren't checked against measurements."], "members": [{"member": "e⁻ + PtCp2 → PtCp + Cp⁻ (X = Cp)", "ωB97M-V": 1.71, "PBE0-D3(BJ)": 1.64, "r²SCAN-D4": 1.57, "B2GP-PLYP-D3(BJ)": 1.89}, {"member": "e⁻ + PtCp(OH) → Pt(OH) + Cp⁻ (X = OH, hydroxo)", "ωB97M-V": 1.5, "PBE0-D3(BJ)": 1.65, "r²SCAN-D4": 1.73, "B2GP-PLYP-D3(BJ)": 1.9, "CCSD(T)": 1.79}], "agreement": {"margin": 0.05, "all methods": {"on_each_member's_sign": {"agree": 2, "disagree": 0}, "on_each_pair's_order": {"agree": 0, "disagree": 1}}, "PBE0-D3(BJ) against ωB97M-V": {"on_each_member's_sign": {"agree": 2, "disagree": 0}, "on_each_pair's_order": {"agree": 0, "disagree": 0, "too_close_to_tell": 1}, "mean_difference": 0.04, "mean_absolute_difference_as_percent_of_the_mean_size": 6.9, "mean_absolute_difference_in_changes_between_members_as_percent_of_their_mean_size": 104.8}, "r²SCAN-D4 against ωB97M-V": {"on_each_member's_sign": {"agree": 2, "disagree": 0}, "on_each_pair's_order": {"agree": 0, "disagree": 1}, "mean_difference": 0.045, "mean_absolute_difference_as_percent_of_the_mean_size": 11.5, "mean_absolute_difference_in_changes_between_members_as_percent_of_their_mean_size": 176.2}, "B2GP-PLYP-D3(BJ) against ωB97M-V": {"on_each_member's_sign": {"agree": 2, "disagree": 0}, "on_each_pair's_order": {"agree": 0, "disagree": 0, "too_close_to_tell": 1}, "mean_difference": 0.29, "mean_absolute_difference_as_percent_of_the_mean_size": 18.1, "mean_absolute_difference_in_changes_between_members_as_percent_of_their_mean_size": 104.8}}}, {"quantity": "the threshold at 0 K of dissociative ionisation, in eV", "methods_and_checks": ["A threshold is the least energy that an electron has to bring for the parts at rest, with no barrier or resonance calculated, and a negative one means that the step gives out energy. Single points in PySCF, in a triple-zeta basis with diffuse functions (quadruple zeta for CCSD(T)), on ωB97X-D3(BJ) structures, with a shared spin–orbit shift and, unless the value is vertical, zero-point energy. A member may never have been made. Each ion has the lowest form that any start reached. Other isomers weren't searched for, and may lie lower. The check that follows covers only the members that are marked as within it. On 16 measured thresholds of dissociative ionisation (of halomethanes, three hydrides and three carbonyls), ωB97M-V is off by a mean of 0.25 eV (2.1%), which passes the limit of 3% that was set beforehand, as do its trends."], "members": [{"member": "e⁻ + PtCp2 → PtCp⁺ + Cp + 2 e⁻ (X = Cp)", "note": "The triplet of PtCp⁺ lies too close to its singlet to be sure of its spin.", "ωB97M-V": 10.43, "PBE0-D3(BJ)": 10.5, "r²SCAN-D4": 10.53, "B2GP-PLYP-D3(BJ)": 10.68}, {"member": "e⁻ + PtCp(OH) → Pt(OH)⁺ + Cp + 2 e⁻ (X = OH, hydroxo)", "note": "ωB97M-V is 0.58 eV from CCSD(T) for this value, so the main value is unsure.", "ωB97M-V": 12.35, "PBE0-D3(BJ)": 12.53, "r²SCAN-D4": 12.72, "B2GP-PLYP-D3(BJ)": 13.01, "CCSD(T)": 12.93}], "agreement": {"margin": 0.05, "all methods": {"on_each_member's_sign": {"agree": 2, "disagree": 0}, "on_each_pair's_order": {"agree": 1, "disagree": 0}}, "PBE0-D3(BJ) against ωB97M-V": {"on_each_member's_sign": {"agree": 2, "disagree": 0}, "on_each_pair's_order": {"agree": 1, "disagree": 0}, "mean_difference": 0.125, "mean_absolute_difference_as_percent_of_the_mean_size": 1.1, "mean_absolute_difference_in_changes_between_members_as_percent_of_their_mean_size": 5.7}, "r²SCAN-D4 against ωB97M-V": {"on_each_member's_sign": {"agree": 2, "disagree": 0}, "on_each_pair's_order": {"agree": 1, "disagree": 0}, "mean_difference": 0.235, "mean_absolute_difference_as_percent_of_the_mean_size": 2.1, "mean_absolute_difference_in_changes_between_members_as_percent_of_their_mean_size": 14.1}, "B2GP-PLYP-D3(BJ) against ωB97M-V": {"on_each_member's_sign": {"agree": 2, "disagree": 0}, "on_each_pair's_order": {"agree": 1, "disagree": 0}, "mean_difference": 0.455, "mean_absolute_difference_as_percent_of_the_mean_size": 4.0, "mean_absolute_difference_in_changes_between_members_as_percent_of_their_mean_size": 21.4}}}, {"quantity": "the threshold at 0 K of dissociative attachment, with the electron on what remains, in eV", "methods_and_checks": ["A threshold is the least energy that an electron has to bring for the parts at rest, with no barrier or resonance calculated, and a negative one means that the step gives out energy. Single points in PySCF, in a triple-zeta basis with diffuse functions (quadruple zeta for CCSD(T)), on ωB97X-D3(BJ) structures, with a shared spin–orbit shift and, unless the value is vertical, zero-point energy. A member may never have been made. Each ion has the lowest form that any start reached. Other isomers weren't searched for, and may lie lower. Thresholds of attachment aren't checked against measurements."], "members": [{"member": "e⁻ + PtCp2 → PtCp⁻ + Cp (X = Cp)", "ωB97M-V": 2.05, "PBE0-D3(BJ)": 1.97, "r²SCAN-D4": 1.85, "B2GP-PLYP-D3(BJ)": 2.09}, {"member": "e⁻ + PtCp(OH) → Pt(OH)⁻ + Cp (X = OH, hydroxo)", "ωB97M-V": 1.58, "PBE0-D3(BJ)": 1.64, "r²SCAN-D4": 1.66, "B2GP-PLYP-D3(BJ)": 1.82, "CCSD(T)": 1.65}], "agreement": {"margin": 0.05, "all methods": {"on_each_member's_sign": {"agree": 2, "disagree": 0}, "on_each_pair's_order": {"agree": 1, "disagree": 0}}, "PBE0-D3(BJ) against ωB97M-V": {"on_each_member's_sign": {"agree": 2, "disagree": 0}, "on_each_pair's_order": {"agree": 1, "disagree": 0}, "mean_difference": -0.01, "mean_absolute_difference_as_percent_of_the_mean_size": 3.9, "mean_absolute_difference_in_changes_between_members_as_percent_of_their_mean_size": 29.8}, "r²SCAN-D4 against ωB97M-V": {"on_each_member's_sign": {"agree": 2, "disagree": 0}, "on_each_pair's_order": {"agree": 1, "disagree": 0}, "mean_difference": -0.06, "mean_absolute_difference_as_percent_of_the_mean_size": 7.7, "mean_absolute_difference_in_changes_between_members_as_percent_of_their_mean_size": 59.6}, "B2GP-PLYP-D3(BJ) against ωB97M-V": {"on_each_member's_sign": {"agree": 2, "disagree": 0}, "on_each_pair's_order": {"agree": 1, "disagree": 0}, "mean_difference": 0.14, "mean_absolute_difference_as_percent_of_the_mean_size": 7.7, "mean_absolute_difference_in_changes_between_members_as_percent_of_their_mean_size": 42.6}}}]}